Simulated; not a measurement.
{"formula": "HfAgIn2", "space_group": "P4/mmm", "property": "electric field gradients and quadrupole couplings", "method": {"name": "r²SCAN", "program": "dft", "known_error": "In our tests on 74 crystals, 83 quadrupole couplings of various elements lay typically 10% from the measured ones, and within 25% four times in five, though small ones can be far off."}, "notes": ["The gradients are for atoms at rest. Vzz is the tensor's principal value of largest size. A coupling is the size of eQVzz/h, for the isotope's tabulated quadrupole moment Q (Stone, IAEA, INDC(NDS)-0833, 2021).", "Spin–orbit coupling is left out, which can move the gradients at and beside Hf and In. In our tests it moved some heavy elements' by next to nothing, and Bi's in Bi₂Se₃ by over half."], "caution": "Some of these results are doubtful; see the notes after them.", "values": {"sites": {"Hf": {"Vzz_1e21_V_per_m2": 0.6, "asymmetry": 0.0, "isotope": "177Hf", "quadrupole_coupling_size_MHz": 48.9, "highest_NQR_line_MHz": 10.5}, "Ag": {"Vzz_1e21_V_per_m2": 5.8, "asymmetry": 0.0}, "In": {"Vzz_1e21_V_per_m2": 15.7, "asymmetry": 0.31, "Vzz_axis": "at right angles to c", "isotope": "115In", "quadrupole_coupling_size_MHz": 293, "highest_NQR_line_MHz": 48.5}}}, "structure": {"cell": {"a": 4.404, "c": 4.214}, "sites": [["Hf", "1a", 0, 0, 0], ["Ag", "1c", 0.5, 0.5, 0], ["In", "2e", 0, 0.5, 0.5]], "relaxed_in": "r²SCAN", "starting_structure": "a calculated one from the Alexandria database"}, "ground_state": {"method": "r²SCAN", "program": "dft", "energy_above_hull_meV_per_atom": 12, "magnetic_order": "none"}, "notes_on_the_results": {"notes": ["By Löwdin's projections, In's p orbital along the axis of Vzz holds 0.64 electrons, and the two across it 0.86 each on average. These counts move charge from anions to cations, so they compare only between sites with like neighbours, and to about 0.03 electron. In our tests such counts followed large changes of a gradient, but not always those of about 10%.", "At Hf and Ag, a coarser mesh of k-points may change the gradient by up to a quarter, or by 0.04 × 10²¹ V/m² where it is small."]}, "run_times": {"this_property": ["r²SCAN single point with electric field gradients (4 atoms, 12,274 k-points): 20 s on 16 vCPUs (AMD EPYC).", "r²SCAN single point with electric field gradients (4 atoms, 4,732 k-points): 33 s on 4 vCPUs (AMD EPYC).", "r²SCAN single point (4 atoms, 2,592 k-points): 25 s on 4 vCPUs (AMD EPYC).", "Together these used 9.2 vCPU-minutes."]}}